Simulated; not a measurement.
{"formula": "Ti11O18", "space_group": "P1", "property": "electric field gradients and quadrupole couplings", "method": {"name": "r²SCAN+U (U = 1.4 eV on Ti)", "program": "dft", "known_error": "In our tests on 74 crystals, none a known magnet or with a U, 83 quadrupole couplings lay typically 10% from the measured ones, but small ones can be far off, and in four salts with nearly degenerate d orbitals Fe's Mössbauer splittings were mostly 1.6 to 3 times too large."}, "notes": ["The gradients are for atoms at rest. Vzz is the tensor's principal value of largest size. A coupling is the size of eQVzz/h, for the isotope's tabulated quadrupole moment Q (Stone, IAEA, INDC(NDS)-0833, 2021). A site's number counts its element's sites in the structure's order.", "The gradients are those of the magnetic state, whose order, uneven filling of the orbitals or slight distortion can give a site a gradient or an asymmetry that the structure's symmetry forbids. Where it makes a site's atoms differ, the largest is given. An NQR line leaves out the hyperfine field of that order, which would split it.", "The remaining notes are on the crystal's structure and ground state.", "r²SCAN+U can choose the wrong magnetic order, or give one to a crystal that really has none.", "A U can give moments to a compound with one d electron that really has none, as it does the metal SrVO₃, and VO₂, whose ions really pair."], "caution": "Some of these results are doubtful; see the notes after them.", "structure": {"cell": {"a": 5.517, "b": 7.548, "c": 8.842, "alpha": 113.27, "beta": 105.03, "gamma": 95.82}, "sites": [["Ti", "1a", 0, 0, 0], ["Ti", "1a", 0.0047, 0.495, 0.9945], ["Ti", "1a", 0.2622, 0.8775, 0.3459], ["Ti", "1a", 0.2665, 0.3868, 0.3393], ["Ti", "1a", 0.3359, 0.3374, 0.6632], ["Ti", "1a", 0.5766, 0.1899, 0.9806], ["Ti", "1a", 0.5955, 0.7074, 0.9918], ["Ti", "1a", 0.654, 0.6597, 0.3271], ["Ti", "1a", 0.6619, 0.1631, 0.3334], ["Ti", "1a", 0.9321, 0.0252, 0.6683], ["Ti", "1a", 0.9451, 0.5526, 0.6601], ["O", "1a", 0.0182, 0.3095, 0.1169], ["O", "1a", 0.0377, 0.3427, 0.4573], ["O", "1a", 0.0189, 0.3374, 0.7664], ["O", "1a", 0.2058, 0.0485, 0.5471], ["O", "1a", 0.2424, 0.0625, 0.8825], ["O", "1a", 0.2582, 0.0588, 0.2395], ["O", "1a", 0.341, 0.6203, 0.7766], ["O", "1a", 0.336, 0.6525, 0.4097], ["O", "1a", 0.369, 0.6745, 0.1342], ["O", "1a", 0.5615, 0.3607, 0.2184], ["O", "1a", 0.5688, 0.3712, 0.5255], ["O", "1a", 0.5949, 0.3955, 0.905], ["O", "1a", 0.651, 0.9681, 0.4373], ["O", "1a", 0.6899, 1.0088, 0.1036], ["O", "1a", 0.7255, 0.0341, 0.8139], ["O", "1a", 0.8888, 0.7242, 0.5524], ["O", "1a", 0.9133, 0.7132, 0.9017], ["O", "1a", 0.9086, 0.7099, 0.2014]], "relaxed_in": "r²SCAN+U (U = 1.4 eV on Ti)", "starting_structure": "a calculated one from the Materials Project"}, "values": {"sites": {"Ti1": {"Vzz_1e21_V_per_m2": 5.27, "asymmetry": 0.37, "Vzz_axis": "towards a neighbouring O", "isotope": "49Ti", "quadrupole_coupling_size_MHz": 31.5, "highest_NQR_line_MHz": 6.65}, "Ti2": {"Vzz_1e21_V_per_m2": 4.36, "asymmetry": 0.33, "Vzz_axis": "towards a neighbouring O", "isotope": "49Ti", "quadrupole_coupling_size_MHz": 26.1, "highest_NQR_line_MHz": 5.52}, "Ti3": {"Vzz_1e21_V_per_m2": -1.52, "asymmetry": 0.21, "Vzz_axis": "at 51° to its shortest bond (to O)", "isotope": "49Ti", "quadrupole_coupling_size_MHz": 9.09, "highest_NQR_line_MHz": 1.94}, "Ti4": {"Vzz_1e21_V_per_m2": 1.97, "asymmetry": 0.46, "Vzz_axis": "at 57° to its shortest bond (to O)", "isotope": "49Ti", "quadrupole_coupling_size_MHz": 11.8, "highest_NQR_line_MHz": 2.47}, "Ti5": {"Vzz_1e21_V_per_m2": 1.85, "asymmetry": 0.4, "Vzz_axis": "towards a neighbouring O", "isotope": "49Ti", "quadrupole_coupling_size_MHz": 11.0, "highest_NQR_line_MHz": 2.32}, "Ti6": {"Vzz_1e21_V_per_m2": -2.64, "asymmetry": 0.64, "Vzz_axis": "at 60° to its shortest bond (to O)", "isotope": "49Ti", "quadrupole_coupling_size_MHz": 15.7, "highest_NQR_line_MHz": 3.23}, "Ti7": {"Vzz_1e21_V_per_m2": 4.38, "asymmetry": 0.41, "Vzz_axis": "at 18° to its shortest bond (to O)", "isotope": "49Ti", "quadrupole_coupling_size_MHz": 26.1, "highest_NQR_line_MHz": 5.5}, "Ti8": {"Vzz_1e21_V_per_m2": 2.88, "asymmetry": 0.12, "Vzz_axis": "at 20° to its shortest bond (to O)", "isotope": "49Ti", "quadrupole_coupling_size_MHz": 17.2, "highest_NQR_line_MHz": 3.67}, "Ti9": {"Vzz_1e21_V_per_m2": 3.9, "asymmetry": 0.38, "Vzz_axis": "towards a neighbouring O", "isotope": "49Ti", "quadrupole_coupling_size_MHz": 23.3, "highest_NQR_line_MHz": 4.92}, "Ti10": {"Vzz_1e21_V_per_m2": 5.52, "asymmetry": 0.3, "Vzz_axis": "at 27° to its shortest bond (to O)", "isotope": "49Ti", "quadrupole_coupling_size_MHz": 32.9, "highest_NQR_line_MHz": 7.0}, "Ti11": {"Vzz_1e21_V_per_m2": 5.24, "asymmetry": 0.22, "Vzz_axis": "towards a neighbouring O", "isotope": "49Ti", "quadrupole_coupling_size_MHz": 31.3, "highest_NQR_line_MHz": 6.67}, "O1": {"Vzz_1e21_V_per_m2": -2.79, "asymmetry": 0.51, "isotope": "17O", "quadrupole_coupling_size_MHz": 1.73, "highest_NQR_line_MHz": 0.495}, "O2": {"Vzz_1e21_V_per_m2": -2.79, "asymmetry": 0.12, "isotope": "17O", "quadrupole_coupling_size_MHz": 1.73, "highest_NQR_line_MHz": 0.517}, "O3": {"Vzz_1e21_V_per_m2": -2.79, "asymmetry": 0.47, "isotope": "17O", "quadrupole_coupling_size_MHz": 1.73, "highest_NQR_line_MHz": 0.498}, "O4": {"Vzz_1e21_V_per_m2": -2.09, "asymmetry": 0.99, "isotope": "17O", "quadrupole_coupling_size_MHz": 1.29, "highest_NQR_line_MHz": 0.342}, "O5": {"Vzz_1e21_V_per_m2": -1.77, "asymmetry": 0.64, "isotope": "17O", "quadrupole_coupling_size_MHz": 1.1, "highest_NQR_line_MHz": 0.308}, "O6": {"Vzz_1e21_V_per_m2": -3.17, "asymmetry": 0.25, "isotope": "17O", "quadrupole_coupling_size_MHz": 1.97, "highest_NQR_line_MHz": 0.583}, "O7": {"Vzz_1e21_V_per_m2": -2.15, "asymmetry": 0.7, "isotope": "17O", "quadrupole_coupling_size_MHz": 1.33, "highest_NQR_line_MHz": 0.37}, "O8": {"Vzz_1e21_V_per_m2": -2.75, "asymmetry": 0.11, "isotope": "17O", "quadrupole_coupling_size_MHz": 1.7, "highest_NQR_line_MHz": 0.51}, "O9": {"Vzz_1e21_V_per_m2": -3.49, "asymmetry": 0.27, "isotope": "17O", "quadrupole_coupling_size_MHz": 2.16, "highest_NQR_line_MHz": 0.64}, "O10": {"Vzz_1e21_V_per_m2": -3.13, "asymmetry": 0.45, "isotope": "17O", "quadrupole_coupling_size_MHz": 1.94, "highest_NQR_line_MHz": 0.561}, "O11": {"Vzz_1e21_V_per_m2": -2.27, "asymmetry": 0.43, "isotope": "17O", "quadrupole_coupling_size_MHz": 1.41, "highest_NQR_line_MHz": 0.408}, "O12": {"Vzz_1e21_V_per_m2": -2.98, "asymmetry": 0.25, "isotope": "17O", "quadrupole_coupling_size_MHz": 1.84, "highest_NQR_line_MHz": 0.546}, "O13": {"Vzz_1e21_V_per_m2": -2.06, "asymmetry": 0.33, "isotope": "17O", "quadrupole_coupling_size_MHz": 1.28, "highest_NQR_line_MHz": 0.375}, "O14": {"Vzz_1e21_V_per_m2": -2.24, "asymmetry": 0.66, "isotope": "17O", "quadrupole_coupling_size_MHz": 1.39, "highest_NQR_line_MHz": 0.388}, "O15": {"Vzz_1e21_V_per_m2": -2.12, "asymmetry": 0.32, "isotope": "17O", "quadrupole_coupling_size_MHz": 1.31, "highest_NQR_line_MHz": 0.386}, "O16": {"Vzz_1e21_V_per_m2": 1.64, "asymmetry": 0.92, "isotope": "17O", "quadrupole_coupling_size_MHz": 1.01, "highest_NQR_line_MHz": 0.272}, "O17": {"Vzz_1e21_V_per_m2": -2.68, "asymmetry": 0.36, "isotope": "17O", "quadrupole_coupling_size_MHz": 1.66, "highest_NQR_line_MHz": 0.486}, "O18": {"Vzz_1e21_V_per_m2": -3.24, "asymmetry": 0.54, "isotope": "17O", "quadrupole_coupling_size_MHz": 2.01, "highest_NQR_line_MHz": 0.573}}}, "ground_state": {"method": "r²SCAN+U", "program": "dft", "energy_above_hull_meV_per_atom": 37, "magnetic_order": "ferrimagnetic"}, "notes_on_the_results": {"notes": ["Where the asymmetry is near 1, Vzz's sign and axis say little.", "The remaining notes are on the crystal's structure and ground state.", "Its opposed Ti moments are equal, as in an antiferromagnet, and it counts as ferrimagnetic only because no symmetry relates their sites.", "The electrons with a U may settle in several states, and this is the lowest that a search found in this cell."]}, "run_times": {"this_property": ["r²SCAN+U single point with electric field gradients (29 atoms, 160 k-points, spin-polarised): 3.5 min on 16 vCPUs (AMD EPYC)."]}}